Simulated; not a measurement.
{"formula": "Pt3InO6", "space_group": "Cmmm", "property": "Bader charges", "method": {"name": "r²SCAN, with Bader's analysis of the density", "program": "our DFT code", "known_error": "In our tests on over 100 crystals, our DFT code's and VASP's mean charges of an element differed by 0.01 e in the median, and by about 0.3 e at most, in perchlorates, where our DFT code's match a calculation with all the electrons."}, "notes": ["Sites are numbered by element in the order of the structure's list, and are given only where an element's atoms differ by 0.05 e or more.", "A Bader charge is not an oxidation state: in a salt it's usually smaller, and in an alloy it also counts how the atoms share the space.", "Our own script averages the atoms' charges, and gives any maximum of the density on a bond between two like atoms of a non-metal or metalloid to those atoms.", "Electrons between the atoms, as in an electride, count as an atom's unless the density has a maximum there.", "The values leave out spin–orbit coupling."], "values": {"mean_charges_e": {"Pt": 1.28, "In": 1.92, "O": -0.96}, "charges_of_unlike_sites_e": {"Pt1": 0.99, "Pt2": 1.42, "O1": -1.03, "O2": -0.92}, "mean_basin_volumes_Å3": {"Pt": 15.4, "In": 12.1, "O": 10.1}}, "structure": {"cell": {"a": 6.993, "b": 9.954, "c": 3.416}, "sites": [["Pt", "2a", 0, 0, 0], ["Pt", "4f", 0.25, 0.25, 0.5], ["In", "2b", 0.5, 0, 0], ["O", "4j", 0, 0.3514, 0.5], ["O", "8p", 0.213, 0.1302, 0]], "relaxed_in": "r²SCAN", "starting_structure": "a calculated one from the Alexandria database"}, "ground_state": {"method": "r²SCAN", "program": "our DFT code", "energy_above_hull_meV_per_atom": 81, "magnetic_order": "none"}, "run_times": {"this_property": ["Our DFT code, r²SCAN single point with Bader charges (10 atoms, 768 k-points, spin-polarised): 46 s on 16 vCPUs (AMD EPYC)."]}}